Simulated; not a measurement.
{"formula": "C4H10N2O", "space_group": "P2_1/c", "property": "spin–orbit splittings at the band edges", "method": {"name": "r²SCAN with spin–orbit coupling", "program": "dft", "known_error": "In our tests on 11 semiconductors with no atom heavier than tellurium, r²SCAN's split-off energies were typically 5% under the measured ones (in Carrier and Wei, arXiv:cond-mat/0403409), while its gaps are usually too narrow, and its spin splittings have had only one test against measurement (Sakano et al., arXiv:1205.3005)."}, "notes": ["The bands, and so the gap, were made self-consistent with spin–orbit coupling, with no atom moved.", "The crystal has an inversion, which with time reversal keeps every level twofold, so no band's spins are split.", "Coordinates of k are in the reciprocal axes of the conventional cell.", "The remaining notes are on the crystal's structure and ground state.", "In a crystal of molecules, the gap in r²SCAN+rVV10 was typically 35 to 45% narrower than by G₀W₀ in our tests."], "values": {"r²SCAN_gap_without_the_coupling_eV": 6.02, "r²SCAN_gap_with_the_coupling_eV": 6.02, "valence_top_at": "near k = (0.42, 0.33, −0.17)", "conduction_bottom_at": "near k = (0.08, 0.25, −0.42)", "valence_spin_splitting_meV": 0, "valence_spin_splitting_coefficient_α_eV_Å": 0, "conduction_spin_splitting_meV": 0, "conduction_spin_splitting_coefficient_α_eV_Å": 0}, "structure": {"cell": {"a": 7.396, "b": 7.707, "c": 9.119, "beta": 97.42}, "sites": [["C", "4e", 0.1082, 0.1868, 0.4525], ["C", "4e", 0.1552, 0.1622, 0.8573], ["C", "4e", 0.2434, 0.0152, 0.9513], ["C", "4e", 0.3583, 0.7209, 0.919], ["H", "4e", 0.014, 0.2266, 0.5292], ["H", "4e", 0.0444, 0.0817, 0.3846], ["H", "4e", 0.0317, 0.1147, 0.7898], ["H", "4e", 0.1532, 0.5284, 0.53], ["H", "4e", 0.2304, 0.1339, 0.5172], ["H", "4e", 0.2483, 0.2057, 0.7805], ["H", "4e", 0.2763, 0.6145, 0.2487], ["H", "4e", 0.368, 0.063, 0.0172], ["H", "4e", 0.3997, 0.6328, 0.7155], ["H", "4e", 0.4698, 0.4919, 0.8651], ["O", "4e", 0.3827, 0.6986, 0.0565], ["N", "4e", 0.2848, 0.6299, 0.3597], ["N", "4e", 0.4009, 0.599, 0.8232]], "relaxed_in": "r²SCAN+rVV10", "starting_structure": "a measured one from the Crystallography Open Database"}, "ground_state": {"method": "r²SCAN+rVV10", "program": "dft", "energy_above_hull_meV_per_atom": 53, "magnetic_order": "none"}, "notes_on_the_results": {"notes": ["Without the coupling, neither edge is a threefold level that lies clear of the other bands, so no split-off energy is given.", "The remaining notes are on the crystal's structure and ground state.", "Its volume ends 8% smaller than in the measured structure from which it began. The calculation leaves out thermal and zero-point expansion."]}, "run_times": {"this_property": ["r²SCAN single point, 2 runs (68 atoms): 11 s (3×3×3 k-mesh) and 11 s (80 k-points) on 16 vCPUs.", "r²SCAN single point with band energies, 4 runs (68 atoms, 3×3×3 k-mesh): from 10 s (bands at 17 k-points) to 17 s (bands at 71 k-points) on 16 vCPUs (AMD EPYC), summing to 50 s.", "r²SCAN+SOC single point with band energies (68 atoms, 3×3×3 k-mesh, with a search for the band edges over many further k-points): 23 s on 16 vCPUs (AMD EPYC).", "Together these used 25 vCPU-minutes."]}}